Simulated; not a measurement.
{"formula": "BiB3O6", "space_group": "Pca2_1", "property": "point defect", "of": {"defect": "interstitial H"}, "method": {"name": "r²SCAN supercell at one k-point, searched from several starting structures in PBEsol, corrected for its size, and set against HSE06's band edges", "program": "VASP 6.6.1, with our DFT code for the band edges and the permittivity, and pydefect 0.10.1 for the correction", "known_error": "Hydrogen's levels were 0.07 eV from measured ones on average in eight semiconductors, though in wide gaps it came out deep where a shallow state is also seen; formation energies were 0.5 eV off for Schottky and Frenkel pairs, nearly all in halides, and a like calculation of neutral oxygen vacancies was 0.8 eV off."}, "notes": ["Charges from +1 to −1 were calculated, in a supercell of 160 atoms whose images lie 8.9 Å apart. There, at one mean-value k-point, away from Γ, VASP relaxed eleven defect structures with PBEsol, and then, with r²SCAN, the best at each charge that the defect held. A relaxation stops, often at its first step in the second functional, once it is predicted to gain under 4 meV more in the first or 8 meV in the second, and that gain is counted. One that runs out of steps may have up to 50 meV left. The size correction (after Kumagai and Oba) uses a static permittivity of 16 to 27 by axis.", "Only its likeliest places were calculated, so a lower one may have been missed. Only the nearest neighbours are listed, so longer bonds may be left out. In such a compound of Bi, HSE06's gap may be too wide as well as too narrow, and the levels' depths err with it. The edges' error also passes into the formation energies of charged states, and of those with a shallow or localised carrier.", "The remaining notes are on the crystal's structure and ground state.", "With spin–orbit coupling a gap in r²SCAN is usually too narrow, so it needn't be nearer the real one than the gap without."], "caution": "Some of these results are doubtful; see the notes after them.", "values": {"host_band_gap_eV": 5.37, "stable_charges": [1, -1], "further_charges_may_be_stable": true, "transition_levels": [{"charges": "+1/-1", "above_valence_band_eV": 4.24, "below_conduction_band_eV": 1.13}], "formation_energy_with_fermi_level_at_valence_band_top_eV": {"+1": -1.72, "-1": 6.76}, "formation_energy_with_fermi_level_in_mid_gap_eV": 0.97, "growth_for_these_energies": {"favours_the_defect": "most", "chemical_potentials_from_elements_at_0_K_eV": {"H": -0.71}, "in_equilibrium_with": ["H₂ gas at 1000 K and 1 bar"]}}, "structure": {"cell": {"a": 18.464, "b": 4.461, "c": 4.288}, "sites": [["Bi", "4a", 0.1622, 0.1548, 0], ["B", "4a", 0.0016, 0.8245, 0.0808], ["B", "4a", 0.0723, 0.6717, 0.5529], ["B", "4a", 0.2128, 0.634, 0.5298], ["O", "4a", 0.0181, 0.8722, 0.7263], ["O", "4a", 0.0602, 0.3617, 0.628], ["O", "4a", 0.0679, 0.7365, 0.2231], ["O", "4a", 0.1458, 0.7572, 0.6621], ["O", "4a", 0.2116, 0.3093, 0.5374], ["O", "4a", 0.2244, 0.7466, 0.2114]], "relaxed_in": "r²SCAN", "starting_structure": "a calculated one from the Materials Project"}, "ground_state": {"method": "r²SCAN", "program": "our DFT code", "energy_above_hull_meV_per_atom": 0, "magnetic_order": "none"}, "notes_on_the_results": {"notes": ["Aligned by the mean electrostatic potential, HSE06's valence-band top lies 0.68 eV below r²SCAN's, and its conduction-band bottom 0.25 eV above r²SCAN's, whose gap is 4.45 eV with the supercell's settings. These values leave out spin–orbit coupling, which narrows the ground state's gap by 1.05 eV. Unless it is said below, a deep level stays put while those edges move, so its depth changes by that edge's shift.", "The level (+1/−1) takes more than one electron at once, but there the charge 0 lies 0.02 eV higher with its electron self-trapped (and its self-interaction taken out), so near that a negative U isn't shown.", "At a charge of +1, it has 1 O at 1.01 Å. At a charge of −1, it has 1 Bi at 1.78 Å and 1 O at 2.05 Å.", "The following capture's numbers are only for information, and aren't settled, since one of its two states is never stable. At a charge of 0 the defect can capture a hole from the valence-band top, which frees 4.26 eV. The atoms then move, by 3.7 amu^½ Å in mass-weighted distance, and give 0.99 eV to phonons, so the emission peaks at 3.27 eV. Of that relaxation, 0.19 eV is the correction for the cell's size, mostly for the ions' polarisation beyond it. The motion and its forces are only those within the cell. By the forces that set off that motion, the phonons' mean energy is 80 meV, and so the Huang–Rhys factor is 12. That makes the band 0.66 eV wide at half its height in the cold, and 0.69 eV at 300 K. The two states' parabolas cross 2.7 eV up, which is the classical barrier to capture without light. Any error in HSE06's gap passes into these energies. This capture is at the level (+1/0), 4.26 eV above the valence-band top and 1.11 eV below the conduction-band bottom. That isn't among the levels above, since the state at a charge of 0 misses being stable by 0.02 eV where it comes nearest. In that state the electron traps itself. 69% of its orbital is on one Bi, with 7% on one O nearby. The Bi's 5 bonds to O, of 2.25 to 2.57 Å, change by between −0.02 and +0.30 Å. The Bi moves 0.21 Å relative to those neighbours.", "With the Fermi level at the valence-band top, the formation energy is 2.54 eV at a charge of 0. By these runs that charge is never stable.", "H₂ is taken as no richer than at 1000 K and 1 bar, and all else is at 0 K. Steam and hydrogen's other gaseous compounds are counted only as solids at 0 K, so in a crystal that hydrogen reduces easily the true formation energy is higher. With the Fermi level less than 1.72 eV above the valence-band top its energy is below zero, so it would form until it had pushed the Fermi level back.", "The remaining notes are on the crystal's structure and ground state.", "Without spin–orbit coupling, a wide gap in r²SCAN of an oxide of Bi is typically within about 10% of the measured edge of absorption."]}, "run_times": {"this_property": ["Our DFT code, r²SCAN single point (40 atoms, 30 k-points): 19 s on 4 vCPUs (AMD EPYC).", "Our DFT code, HSE06 single point with band energies (40 atoms, 18 k-points, bands at 5 k-points): 3.0 min on 16 vCPUs (AMD EPYC).", "Our DFT code, r²SCAN single point with band energies (40 atoms, 50 k-points, bands at 4 k-points): 15 s on 16 vCPUs (AMD EPYC).", "Our DFT code, r²SCAN DFPT Γ-point phonons, permittivity and Born charges with their ground state (40 atoms, 30 k-points, further k-points of its own for the field's response): 2.3 min on 16 vCPUs (AMD EPYC).", "pydefect, finite-size charge corrections, 19 runs: 2 to 10 s each on 4 vCPUs (AMD EPYC), summing to 66 s.", "Its runs, timed or not, include those on the perfect crystal, and any on an element, but not those behind its hull of competing phases."]}}